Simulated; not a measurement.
{"formula": "Cs2ZnNp2S6", "space_group": "C2/m", "property": "band gap", "method": {"name": "HSE06, without phonons or spin–orbit coupling", "program": "dft", "known_error": "We have no test on such magnets, and in our tests on four magnetic dioxides of actinides HSE06 missed the measured gap by 0.3 eV on average."}, "notes": ["Whether the gap is direct is judged in the zone of the magnetic cell, which is twice as large as the crystal's primitive cell and folds its bands.", "Spin–orbit coupling, which is left out, splits a partly filled f shell, and may change this gap markedly.", "The remaining notes are on the crystal's structure and ground state.", "A partly filled 5f shell has several states in r²SCAN, and a calculation can end in one that is up to 0.1 eV per atom above the lowest, with another gap and another ranking of the magnetic orders.", "The ground state's moments on neptunium are the spins alone, without the orbital moments that spin–orbit coupling brings. The real moments on neptunium, and their order, may be quite different, or they may vanish.", "r²SCAN puts the filled 5f levels of neptunium too high and the empty ones too low, so the real gap may be much wider than r²SCAN's.", "r²SCAN+rVV10 can choose the wrong magnetic order, or give one to a crystal that really has none."], "structure": {"cell": {"a": 6.662, "b": 12.155, "c": 8.503, "beta": 105.45}, "sites": [["Cs", "4g", 0, 0.1575, 0], ["Zn", "2c", 0, 0, 0.5], ["Np", "4h", 0, 0.3341, 0.5], ["S", "4i", 0.246, 0, 0.3409], ["S", "8j", 0.2313, 0.1737, 0.6823]], "relaxed_in": "r²SCAN+rVV10", "starting_structure": "a calculated one from the Alexandria database"}, "values": {"band_gap_eV": 2.42, "gap_type": "indirect, but nearly direct", "least_direct_gap_eV": 2.44, "band_gap_with_spin_orbit_eV": null}, "ground_state": {"method": "r²SCAN+rVV10", "program": "dft", "energy_above_hull_meV_per_atom": 71, "band_gap_eV": 1.1, "band_gap_with_spin_orbit_eV": 0.96, "magnetic_order": "antiferromagnetic"}, "notes_on_the_results": {"notes": ["HSE06 with spin–orbit coupling isn't set up here for magnets. The change that the coupling makes in r²SCAN+rVV10 would leave a gap of 2.28 eV, but what it does to this partly filled shell there needn't hold in HSE06."]}, "run_times": {"this_property": ["HSE06 single point with band energies, with its SCF unconverged (22 atoms, 12 k-points, bands at 7 k-points, spin-polarised): 67 s on 32 vCPUs (AMD EPYC).", "HSE06 single point with band energies, 2 runs (22 atoms, 12 k-points, bands at 7 k-points, spin-polarised): 10 to 18 min each on 32 vCPUs (AMD EPYC).", "PBEsol+U single point, 2 runs (22 atoms, 6 k-points, spin-polarised): 13 to 87 s each on 4 vCPUs (AMD EPYC).", "PBEsol+U search for the lowest filling of the orbitals (22 atoms, 6 k-points, spin-polarised, light settings): 2.4 min on 4 vCPUs (AMD EPYC).", "Together these used 16 vCPU-hours."]}}